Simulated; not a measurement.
{"formula": "Hf3TiP4", "space_group": "P3m1", "property": "plasma frequency and Fermi velocity", "method": {"name": "r²SCAN", "program": "The DFT code and BoltzTraP2 26.3.1", "known_error": "In our tests on 28 metals, its plasma frequencies missed the measured ones by 13% in the median and were mostly too high, most of all in the magnets Fe and FeSn, at 1.7 and 2.6 times the measured."}, "notes": ["BoltzTraP2 interpolated the bands from 1171 irreducible k-points. The sums over the Fermi surface are at 300 K, without spin–orbit coupling. The plasma frequency is Drude's, unscreened. All electrons are taken to have one mean free path λ, which isn't calculated. Correlations that make electrons heavier are left out."], "structure": {"cell": {"a": 3.63, "c": 12.176}, "sites": [["Hf", "1a", 0, 0, 0], ["Hf", "1a", 0, 0, 0.2725], ["Hf", "1b", "1/3", "2/3", 0.5126], ["Ti", "1b", "1/3", "2/3", 0.7748], ["P", "1a", 0, 0, 0.6477], ["P", "1b", "1/3", "2/3", 0.1364], ["P", "1c", "2/3", "1/3", 0.3923], ["P", "1c", "2/3", "1/3", 0.8797]], "relaxed_in": "r²SCAN", "starting_structure": "a calculated one from the Open Quantum Materials Database"}, "values": {"plasma_frequency_eV": 2.99, "rms_fermi_velocity_1e5_m_per_s": 4.36, "resistivity_times_mean_free_path_1e-16_ohm_m2": 26.4, "lowest_plasma_frequency_eV": 2.12, "highest_plasma_frequency_eV": 3.34, "resistivity_times_mean_free_path_along_best_axis_1e-16_ohm_m2": 21.8, "resistivity_times_mean_free_path_along_worst_axis_1e-16_ohm_m2": 45.5}, "ground_state": {"method": "r²SCAN", "program": "dft", "energy_above_hull_meV_per_atom": 5, "magnetic_order": "none"}, "notes_on_the_results": {"notes": ["The plasma frequency is 3.34 eV in the ab plane and 2.12 along c, with a root mean square of 2.99. On their own k-mesh, these sums have 0.31 states per eV and atom at the Fermi level.", "The resistivity times λ is 21.8 × 10⁻¹⁶ Ω m² in the ab plane and 45.5 along c, with a harmonic mean of 26.4."]}, "run_times": {"this_property": ["r²SCAN single point with band energies (8 atoms, 450 k-points, bands at 77 k-points): 26 s on 4 vCPUs (AMD EPYC).", "r²SCAN single point with band energies, 6 runs (8 atoms, 450 k-points): from 13 s (bands at 182 k-points) to 39 s (bands at 1,171 k-points) on 16 vCPUs (AMD EPYC), summing to 2.2 min.", "BoltzTraP2, band interpolation and Boltzmann transport, 4 runs (8 atoms, 7 bands): from 4 s (77 irreducible k-points) to 10 s (1,171 irreducible k-points) on 4 vCPUs (AMD EPYC), summing to 23 s.", "Together these used 38 vCPU-minutes."]}}